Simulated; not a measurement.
{"formula": "Fe3(PO4)2·4H2O", "space_group": "P2_1/c", "property": "relaxed structure and formation energy", "method": {"name": "r²SCAN+U (U = 2.5 eV on Fe)", "program": "dft", "known_error": "On oxides and halides with a U in our tests, it missed measured formation enthalpies by 0.03 eV per atom and volumes by 1% on average. Its competing phases and elements may have used one too. Put on one zero, their energies agreed within 0.13 meV per atom in nine of ten, but about one magnetic run in fifty ended in another state."}, "notes": ["A learned potential took the relaxation's first steps, and DFT finished it. No distortion of lower symmetry was looked for, except any that an order of spins or orbitals brings, so the crystal may be unstable against one.", "The hull is built from a list of measured and predicted phases of these elements, in the same method. Most of those were relaxed by a learned potential and then loosely by DFT, which in a few left the potential's cell as it was.", "The energies of the metals with a U, and of O₂, F₂ and Cl₂, each have a shift that is fitted to measured formation enthalpies.", "The formation energy leaves out zero-point energy, which matters with so much hydrogen.", "A label such as Fe1 counts that element's sites, in the structure's order.", "The formation energy is relative to Fe's fitted energy, H₂ molecules, black P (measured enthalpies usually start from red P or else from white P, which lies higher) and O₂'s fitted energy.", "Our list of phases has no other structure of this formula, so none was compared.", "In our tests on oxides, the gap in r²SCAN with a U missed measured ones by 0.5 eV on average, and was about as often too wide as too narrow.", "r²SCAN+U can choose the wrong magnetic order, or give one to a crystal that really has none."], "caution": "Some of these results are doubtful; see the notes after them.", "values": {"formation_energy_eV_per_atom": -1.663, "energy_above_hull_meV_per_atom": 0, "band_gap_eV": 3.5, "gap_is_direct": true, "least_direct_gap_eV": 3.5, "density_g_per_cm3": 3.17, "volume_Å3_per_atom": 8.99, "magnetic_order": "antiferromagnetic", "kind_of_order_is_decided_in_this_method": true, "net_moment_μB_per_formula_unit": 0.0, "dimensions_of_bonding": 3, "is_polar": false, "nearest_neighbours_Å": {"H–O": 0.98, "P–O": 1.54, "Fe–O": 2.02}, "neighbours": {"Fe1": "6 O (2 at 2.06, 2 at 2.18 and 2 at 2.19 Å) [FeO₆ octahedron, angles 80 to 100°]", "Fe2": "6 O at 2.02 to 2.35 Å [FeO₆ octahedron, uneven bonds, angles 79 to 99°]", "H1 and H4": "1 O at 0.98 to 0.99 Å, facing 1 O at 1.77 to 1.79 Å (O–H···O 150 to 158°)", "H2 and H3": "1 O at 1.00 to 1.01 Å, facing 1 O at 1.54 to 1.64 Å (O–H···O 172 to 176°)", "P": "4 O (1 at 1.54 and 3 at 1.55 Å)", "O1": "1 H at 1.54 Å (bonded to another atom), 1 P at 1.55 Å and 1 Fe at 2.19 Å (P–O–Fe 132°)", "O2 and O6": "2 H at 0.98 to 1.01 Å (104 to 106° apart) and 2 Fe at 2.18 to 2.35 Å (Fe–O–Fe 95 to 125°)", "O3": "1 P at 1.55 Å and 2 Fe at 2.06 and 2.19 Å", "O4 and O5": "1 P at 1.54 to 1.55 Å and 1 Fe at 2.02 to 2.04 Å (P–O–Fe 126 to 130°)"}, "shortest_distances_of_other_pairs_Å": {"Fe–Fe": 3.27}, "lowest_mixture_of_other_formulas": [{"formula": "Fe3(PO4)2·3H2O", "space_group": "Pbcn", "share_of_atoms": 0.704, "formation_energy_eV_per_atom": -1.731}, {"formula": "Fe3(PO4)2·8H2O", "space_group": "C2/m", "share_of_atoms": 0.296, "formation_energy_eV_per_atom": -1.477, "structure_is_from": "the Materials Project"}], "energy_above_that_mixture_meV_per_atom": -7}, "measured": ["Measured at 4 K: a = 9.285 Å, b = 4.638 Å, c = 10.541 Å and β = 100.73° (Abrahams, The Journal of Chemical Physics, 1966; COD 9009878). The relaxed volume is 0.8% larger. In the measured cell, the relaxed fractional coordinates put every atom within 0.08 Å of its measured place.", "Measured: density 3.19 g/cm³ (ludlamite).", "Measured: volume 8.92 Å³/atom (4 K, diffraction)."], "structure": {"cell": {"a": 9.263, "b": 4.682, "c": 10.545, "beta": 100.67}, "sites": [["Fe", "2a", 0, 0, 0], ["Fe", "4e", 0.3302, 0.0743, 0.1719], ["H", "4e", 0.0581, 0.0677, 0.6458], ["H", "4e", 0.0906, 0.2119, 0.2626], ["H", "4e", 0.3872, 0.5627, 0.3291], ["H", "4e", 0.4444, 0.2105, 0.908], ["P", "4e", 0.2377, 0.5339, 0.9512], ["O", "4e", 0.0979, 0.1504, 0.4073], ["O", "4e", 0.1006, 0.2433, 0.17], ["O", "4e", 0.1993, 0.71, 0.5313], ["O", "4e", 0.2901, 0.6438, 0.8291], ["O", "4e", 0.3589, 0.1462, 0.533], ["O", "4e", 0.4525, 0.1071, 0.8279]], "relaxed_in": "r²SCAN+U (U = 2.5 eV on Fe)", "before_relaxation": {"source": "a measured one from the Crystallography Open Database", "space_group": "P2_1/c", "cell": {"a": 9.285, "b": 4.638, "c": 10.541, "beta": 100.73}, "sites": [["Fe", "2a", 0, 0, 0], ["Fe", "4e", 0.3287, 0.0729, 0.1727], ["H", "4e", 0.0639, 0.0679, 0.6429], ["H", "4e", 0.0918, 0.2035, 0.265], ["H", "4e", 0.3953, 0.5676, 0.3304], ["H", "4e", 0.4443, 0.222, 0.9064], ["P", "4e", 0.2372, 0.5276, 0.9524], ["O", "4e", 0.0989, 0.1544, 0.4086], ["O", "4e", 0.0992, 0.2412, 0.1702], ["O", "4e", 0.2003, 0.7163, 0.5353], ["O", "4e", 0.2919, 0.6485, 0.8324], ["O", "4e", 0.3596, 0.1449, 0.5344], ["O", "4e", 0.4539, 0.1154, 0.8265]]}}, "notes_on_the_results": {"notes": ["Through its 6 O, Fe1 shares edges with 2 Fe, and corners with 4 P. Through its 6 O, Fe2 shares an edge with 1 Fe, and corners with 2 Fe (Fe–O–Fe 125°) and 3 P. Through its 4 O, P shares corners with 5 Fe.", "The relaxed crystal is itself among the listed phases, one from the Materials Project, and the Materials Project or the COD lists a sample in its space group.", "Occupations of the d shells' natural orbitals, out of 1 for each spin, with U = 2.5 eV on Fe: Fe1, majority 1.00 × 4, 0.99 and minority 0.99, 0.11, 0.07, 0.03, 0.02; Fe2, majority 1.00 × 4, 0.99 and minority 0.99, 0.11, 0.06, 0.03 × 2.", "The electrons with a U may settle in several states, and this is the lowest that a search found in this cell.", "The band gap is direct, at Γ. The valence bands are as high at the zone-boundary point k = (0.5, 0, −0.5), to within 0.01 eV. Here k is in the reciprocal axes of the conventional cell."]}, "run_times": {"relaxation_and_ground_state": ["The learned potential PET-OMat, first guess at the structure, which DFT may not use (50 atoms): 13 s on 4 vCPUs (AMD EPYC).", "r²SCAN+U single point, 31 runs: from 7 s (50 atoms, 24 k-points, light settings) to 83 s (50 atoms, 90 k-points, spin-polarised) on 16 vCPUs (AMD EPYC), summing to 14 min.", "r²SCAN+U search for the lowest filling of the orbitals (50 atoms, 9 k-points, spin-polarised, light settings): 5.5 min on 4 vCPUs (AMD EPYC).", "r²SCAN+U search for the lowest filling of the orbitals (50 atoms, 9 k-points, spin-polarised, light settings): 24 s on 16 vCPUs (AMD EPYC).", "r²SCAN+U relaxation (50 atoms, 24 k-points, spin-polarised, 8 steps): 47 s on 16 vCPUs (AMD EPYC).", "r²SCAN+U single point with band energies, 2 runs (50 atoms, 90 k-points, spin-polarised): 65 s (bands at 38 k-points) and 74 s (bands at 87 k-points) on 16 vCPUs (AMD EPYC).", "Together these used 5.0 vCPU-hours."]}}